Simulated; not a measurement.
{"formula": "Rb3AuGe4", "space_group": "Pmmn", "property": "point defect", "of": {"defect": "Si on Ge's site", "site": ["Ge", "4e", 0.25, 0.6404, 0.1724]}, "method": {"name": "r²SCAN supercell at one k-point, searched from several starting structures in PBEsol, corrected for its size, and set against HSE06's band edges", "program": "VASP 6.6.1, with our DFT code for the band edges and the permittivity, and pydefect 0.10.1 for the correction"}, "notes": ["The band edges are HSE06's, by our DFT code, 1.3 eV apart. Aligned by the mean electrostatic potential, HSE06's valence-band top lies 0.17 eV below r²SCAN's, and its conduction-band bottom 0.08 eV above r²SCAN's, whose gap is 1.07 eV with the supercell's settings. These values leave out spin–orbit coupling, which narrows the ground state's gap by 0.09 eV. Unless it is said below, a deep level stays put while those edges move, so its depth changes by that edge's shift.", "An electron that might trap itself beside it wasn't sought. Only the nearest neighbours are listed, so longer bonds may be left out.", "The remaining notes are on the crystal's structure and ground state.", "In an intermetallic compound, boride, carbide or silicide of a transition metal, the gap in r²SCAN can be too wide as well as too narrow."], "caution": "Some of these results are doubtful; see the notes after them.", "structure": {"origin_choice": 2, "cell": {"a": 6.943, "b": 12.505, "c": 6.136}, "sites": [["Rb", "2a", 0.25, 0.25, 0.0705], ["Rb", "4e", 0.25, 0.0149, 0.6661], ["Au", "2b", 0.25, 0.75, 0.8096], ["Ge", "4e", 0.25, 0.6404, 0.1724], ["Ge", "4f", 0.5543, 0.25, 0.5576]], "relaxed_in": "r²SCAN", "starting_structure": "a measured one from the Crystallography Open Database"}, "values": {"stable_charges": null, "transition_levels": null, "formation_energy_with_fermi_level_at_valence_band_top_eV": null, "formation_energy_with_fermi_level_in_mid_gap_eV": null}, "ground_state": {"method": "r²SCAN", "program": "our DFT code", "energy_above_hull_meV_per_atom": 0, "magnetic_order": "none"}, "notes_on_the_results": {"notes": ["Charges from +2 to −2 were calculated, in a supercell of 64 atoms whose images lie 13.9 Å apart. There, at one mean-value k-point, away from Γ, VASP relaxed 16 defect structures with PBEsol, and then, with r²SCAN, the best at each charge that the defect held. A relaxation stops, often at its first step in the second functional, once it is predicted to gain under 4 meV more in the first or 8 meV in the second, and that gain is counted. One that runs out of steps may have up to 50 meV left. The size correction (after Kumagai and Oba) uses a static permittivity of 9.1 to 16.0 by axis. Of two sites it is on the one that is lowest at a charge of 0, by 0.01 eV in PBEsol. Its other charges were started only there, and on another site its levels may differ.", "The defect's levels aren't settled, since the search for a trapped hole found only one that is spread over many atoms, whose depth this method can't give.", "What follows is what came out all the same, and none of it is settled. The states that are counted give no level in the gap.", "At a charge of 0, it has 3 Ge at 2.48 to 2.67 Å and 1 Au at 2.50 Å, where Ge had 3 Ge at 2.54 to 2.74 Å and 1 Au at 2.61 Å.", "Formation energy, not settled: 0.04 eV with the Fermi level in mid-gap (0.04 eV at the valence-band top and 0.04 eV at the conduction-band bottom), under the conditions of growth that favour the defect most, with chemical potentials, counted from the elements at 0 K, of 0.00 eV for Si and −0.21 eV for Ge, in equilibrium with solid Rb₃AuSi₄ (structure by analogy)."], "on_the_method": {"known_error": "This sort of defect wasn't checked systematically, but donors' levels deeper than 0.1 eV were 0.4 eV from measured ones on average, and anion vacancies' 0.6 eV; formation energies were 0.5 eV off for Schottky and Frenkel pairs, nearly all in halides, and a like calculation of neutral oxygen vacancies was 0.8 eV off."}}, "run_times": {"this_property": ["Our DFT code, r²SCAN single point (16 atoms, 18 k-points): 15 s on 4 vCPUs (AMD EPYC).", "Our DFT code, HSE06 single point with band energies (16 atoms, 32 k-points, bands at 5 k-points): 3.3 min on 32 vCPUs (AMD EPYC).", "Our DFT code, r²SCAN single point with band energies (16 atoms, 75 k-points, bands at 4 k-points): 29 s on 4 vCPUs (AMD EPYC).", "Our DFT code, r²SCAN DFPT Γ-point phonons, permittivity and Born charges with their ground state (16 atoms, 48 k-points, 168-point k-mesh for the density and further k-points of its own for the field's response): 4.0 min on 16 vCPUs (AMD EPYC).", "pydefect, finite-size charge corrections, 12 runs: 2 s each on 4 vCPUs, summing to 24 s.", "Its runs, timed or not, include those on the perfect crystal, and any on an element, but not those behind its hull of competing phases."]}}